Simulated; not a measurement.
{"formula": "Mg2GeO4", "space_group": "Fd-3m", "property": "large polarons", "method": {"name": "r²SCAN, by Fröhlich's model and Feynman's solution of it, from the band masses, the Born charges and the vibrations at Γ", "program": "dft", "known_error": "In our tests on six simple semiconductors and halides, the electrons' coupling lay within 20% of the value that follows from measurements in five (listed by Devreese, arXiv:cond-mat/0004497) and was half of it in CuCl (whose measured phonon we took from memory), and holes, edges of d or f bands and compounds of Pb, Bi or Po weren't tested."}, "notes": ["Masses are in electron masses, at the polar phonons' energy from each band edge, and α is the Fröhlich coupling. The model leaves out short-range forces, which can trap a carrier whatever its α.", "The remaining notes are on the crystal's structure and ground state.", "The measured crystal that matches it was made under high pressure, and may be only metastable at normal pressure.", "The gap in r²SCAN is typically 20 to 30% too narrow, by our tests."], "caution": "Some of these results are doubtful; see the notes after them.", "structure": {"origin_choice": 2, "cell": {"a": 8.248}, "sites": [["Mg", "16c", 0, 0, 0], ["Ge", "8b", 0.375, 0.375, 0.375], ["O", "32e", 0.2502, 0.2502, 0.2502]], "relaxed_in": "r²SCAN", "starting_structure": "a measured one from the Crystallography Open Database"}, "values": {"electron_frohlich_coupling": 1.43, "electron_polaron_binding_meV": 127, "electron_polaron_mass_m_e": 0.46, "hole_frohlich_coupling": 3.84, "hole_polaron_binding_meV": 353, "hole_polaron_mass_m_e": 7.6, "mean_longitudinal_polar_phonon_meV": 87}, "ground_state": {"method": "r²SCAN", "program": "dft", "energy_above_hull_meV_per_atom": 0, "magnetic_order": "none"}, "notes_on_the_results": {"notes": ["ε∞ is 3.17 and ε₀ is 8.03, and 1/ε∞ − 1/ε₀, as a mean over directions, is 0.191. The longitudinal polar modes that screen most lie between 65 and 100 meV.", "Electrons, at Γ: the conductivity mass is 0.36, and α uses ⟨√m⟩² = 0.36. Summed over the polar modes, α is 1.43, and with a mean phonon of 87 meV the length √(ħ/2mω) is 11.1 Å. The polaron is bound by 127 meV, and its mass is 0.46.", "Holes, at Γ: the conductivity mass is 2.8, and α uses ⟨√m⟩² = 2.6, over 3 bands. Summed over the polar modes, α is 3.84, and with a mean phonon of 87 meV the length √(ħ/2mω) is 4.1 Å. The polaron is bound by 353 meV, and its mass is 7.6. The bands' mixing, which is left out, would make the polaron heavier. By direction and band, the masses run from about 0.37 to 11 or more, so one mass stands for them only roughly. So heavy a carrier, with so short a length, may really be a small polaron, which this model doesn't describe.", "The remaining notes are on the crystal's structure and ground state.", "Learned potentials relaxed some other structures of this formula and put them higher, and DFT didn't calculate them, so one may still be lower."]}, "run_times": {"this_property": ["r²SCAN DFPT Γ-point phonons, permittivity and Born charges with their ground state (14 atoms, 4×4×4 k-mesh, 4×4×4 k-mesh for the field's response in a reduced basis): 1.7 min on 16 vCPUs (Intel Xeon).", "r²SCAN single point with band energies (14 atoms, 4×4×4 k-mesh, bands at 49 k-points): 5 s on 4 vCPUs (AMD EPYC).", "Together these used 28 vCPU-minutes."]}}